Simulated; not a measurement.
{"formula": "Hf2N2Te", "space_group": "Immm", "property": "effective masses", "method": {"name": "r²SCAN without spin–orbit coupling or phonons, as the bare bands' conductivity masses, averaged over each edge's carriers at 300 K", "program": "The DFT code and BoltzTraP2 26.3.1", "known_error": "In our tests against HSE06 with spin–orbit coupling, r²SCAN's mean masses were 8% off for the electrons of 12 semiconductors and 13% off for the holes of nine, which were mostly too light."}, "notes": ["A carrier's mass is the harmonic mean over directions.", "The distance to the next band is the least at one k-point, among the states within 0.1 eV of the edge.", "Values are capped at 50 mₑ. A heavier mass is only rough, and the interpolation's noise can make it far too light.", "Coordinates of k are in the reciprocal axes of the conventional cell."], "caution": "The crystal's structure or ground state is in some doubt; see the notes after the results.", "structure": {"cell": {"a": 3.692, "b": 4.112, "c": 12.599}, "sites": [["Hf", "4i", 0, 0, 0.1839], ["N", "4j", 0.5, 0, 0.27], ["Te", "2b", 0, 0.5, 0.5]], "relaxed_in": "r²SCAN", "starting_structure": "a calculated one from the Alexandria database"}, "values": {"electron_mass_mₑ": 0.46, "electron_masses_by_direction_mₑ": {"along b": 0.3, "along a": 0.32, "along c": "over 50"}, "electron_density_of_states_mass_mₑ": 1.4, "effective_density_of_conduction_states_at_300_K_per_cm3": 4.3e+19, "conduction_bottom_at": "Γ", "distance_to_the_next_conduction_band_eV": 1.4, "hole_mass_mₑ": 0.71, "hole_masses_by_direction_mₑ": {"along b": 0.33, "along a": 0.89, "along c": 20}, "hole_density_of_states_mass_mₑ": 2.1, "effective_density_of_valence_states_at_300_K_per_cm3": 7.8e+19, "valence_top_at": "near k = (0.47, 0, 0.01)", "distance_to_the_next_valence_band_eV": 2.13}, "ground_state": {"method": "r²SCAN", "program": "dft", "energy_above_hull_meV_per_atom": 0, "magnetic_order": "none"}, "notes_on_the_results": {"notes": ["Electrons, whose edge lies at Γ: 0.30 mₑ along b, 0.32 along a and 760 along c, with a harmonic mean of 0.46. Their density-of-states mass, with all bands and valleys, is 1.43 mₑ. At the edge's own wavevector, the next band lies 1.64 eV higher. Among the states within 0.1 eV of the edge, that vertical distance falls to about 1.40 eV.", "The remaining notes are on the crystal's structure and ground state.", "Without spin–orbit coupling, a narrow gap in r²SCAN of a compound of Sb, Te, Hg or Tl can be too wide as well as too narrow."]}, "run_times": {"this_property": ["r²SCAN single point with band energies, 6 runs (5 atoms, 120 k-points): from 5 s (bands at 2 k-points) to 14 s (bands at 320 k-points) on 4 vCPUs (AMD EPYC), summing to 65 s.", "BoltzTraP2, band interpolation and Boltzmann transport (5 atoms, 2 bands, 597 irreducible k-points): 8 s on 4 vCPUs (AMD EPYC).", "Together these used 4.9 vCPU-minutes."]}}